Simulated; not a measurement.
{"material": "amorphous SiO₂/largely crystalline HfO₂ with an oxide layer of 75% Ag and 25% C", "family": "dipole layers between amorphous silica and largely crystalline hafnia", "design": {"dopant": "C", "codopant": "Ag", "share": 75}, "added_cations_1e14_per_cm2": {"Ag": 5.44, "C": 1.81}, "method": "Learned potentials made this structure. NEP89 quenched the two films, and PET-MAD relaxed them, and then, with every mass set to 25 u, melted the middle of the stack at 5000 K, held it at 3200 K for 4.5 ps, cooled it to 1400 K in 9 ps and then to 100 K, and relaxed it. r²SCAN at 500 eV (PAW, Γ point, dipole correction) then relaxed it for up to 12 steps, towards 0.12 eV/Å. Atoms tagged 0 stayed where the potentials put them, and those tagged 2 moved as one body. The undoped stacks' and crystalline oxides' values were calculated beforehand in the DFT code, with the same PAW files. A threshold shift is the vacuum step of a blank, which is the same stack with a layer of HfO₂, less this stack's. In trials with C alone, no chain of bonds joined the silica to the hafnia in 12 of 16 cells. The shift of such a cell is that of two separate faces with the oxide between them, and not of a bonded gate stack. About half of the carbon was free CO₂.", "check_against_measurements": "This method missed its check: for six elements, differences between mean shifts were 0.32 V off, where 0.25 was allowed and predicting no change gives 0.44. That supports a large change's direction, and not its size. The other quantities are unchecked. No measured shift was compared for Ag. No measured shift was compared for C.", "limits": "There is no silicon channel, gate metal or fixed charge, and the layer was put at the interface by hand. The potentials have no explicit long-range electrostatics. PET-MAD's energies favour large dipoles more than r²SCAN's do, so it probably exaggerates differences between layers. The slab's free faces can set its gap. The melt's height is fixed by an assumed volume for each oxide, which the added thickness mostly repeats.", "note": "This is one small glass. Its step scatters from glass to glass by 0.6 to 1.2 V, depending on the layer, so only the mean of many is a prediction. A state's shares are as the DFT code divides it among the atoms, and another division would give other shares.", "zero_of_the_shifts": "The blank only adds HfO₂ to HfO₂, which should shift nothing, yet its vacuum step lies 0.26 ± 0.05 V from that of the stack with no layer, for an unknown cause. So the zero of these shifts is unsure by about that much, and those from the blank were mostly more negative than the measured ones.", "threshold_shift_of_all_cells_V": {"mean": -0.906, "standard_error": 0.093, "cells": 125, "mean_from_the_stack_with_no_layer": -0.631}, "r2SCAN": {"vacuum_step_hafnia_less_silica_eV": 0.369, "slab_gap_eV": 1.976, "highest_filled_state_shares": {"Si": 0.0, "O": 0.56, "Hf": 0.02, "Ag": 0.41, "C": 0.0}, "lowest_empty_state_shares": {"Si": 0.01, "O": 0.38, "Hf": 0.02, "Ag": 0.58, "C": 0.01}, "threshold_shift_V": -2.164, "largest_force_left_eV_per_angstrom": 0.077, "dopants": {"Ag": {"effective_coordination_number": 3.05, "oxygen_bond_angstrom": 2.312, "share_of_its_oxygens_on_Si": 0.07, "share_of_its_oxygens_on_Hf": 0.73}, "C": {"effective_coordination_number": 2.94, "oxygen_bond_angstrom": 1.289, "share_of_its_oxygens_on_Si": 0.0, "share_of_its_oxygens_on_Hf": 0.5}}, "Si_O_Si_bridges": 48, "oxygens_on_one_Si": 0, "O_O_bonds": 0}, "structure_from_the_learned_potentials": {"cell_angstrom": [10.5, 10.5, 29.0], "elements": "Si O O Si O O Si O O O O O O O O O O O Si Si O Si O O O O Si Si O O Si O O Si Si O Si O Si Si O O O O Si Si O O O O O O O Si Si O O O Si Si Si O O Si O O O Si O O O Si O O O O Hf O O O O Hf O O O O Hf O O O O O O Hf O Hf O O Hf O O O O Hf Hf Hf Hf Hf O Hf Hf Hf Hf O Hf Hf Hf O Hf O O O O Hf O Hf O O O O O O O O O O Hf O O Hf O Hf O O O Ag O Ag Ag Ag C C O O O Ag Ag O O", "tags": "001001101000110110010000100110111011001001111000011011011100100101110101111211211112112222121222212212221121211121221122111221112212122211222112111111111111111", "positions_angstrom": [[9.808, 4.388, 6.036], [6.827, 3.411, 7.83], [9.742, 6.676, 12.076], [0.954, 9.727, 6.484], [6.502, 7.398, 5.488], [4.893, 6.728, 9.915], [2.996, 4.508, 9.198], [2.878, 5.903, 8.392], [8.605, 7.624, 9.816], [0.759, 0.532, 5.498], [5.803, 4.938, 6.04], [9.678, 7.114, 7.492], [5.346, 5.583, 12.252], [4.348, 1.1, 11.605], [9.866, 4.404, 7.651], [3.045, 8.36, 9.237], [9.659, 1.26, 11.993], [4.779, 7.23, 7.325], [6.358, 0.833, 6.472], [8.666, 0.227, 11.206], [8.28, 4.0, 5.642], [10.03, 7.358, 5.929], [0.396, 3.266, 5.544], [7.738, 0.859, 7.371], [6.342, 4.474, 10.128], [0.888, 8.255, 5.803], [6.811, 3.658, 6.234], [9.714, 7.895, 10.968], [2.437, 9.88, 11.297], [4.859, 0.7, 7.188], [10.453, 4.031, 9.086], [3.096, 7.296, 11.684], [6.122, 2.946, 12.231], [3.263, 0.778, 7.622], [5.823, 3.379, 9.064], [3.285, 4.823, 10.781], [3.914, 7.117, 8.668], [10.159, 9.804, 7.506], [5.881, 1.585, 11.347], [6.037, 6.415, 6.683], [4.265, 3.652, 8.649], [10.449, 3.843, 12.235], [6.334, 9.526, 16.159], [1.561, 3.836, 9.018], [4.167, 6.121, 11.247], [0.844, 1.93, 6.349], [7.196, 6.24, 7.842], [6.655, 10.052, 5.491], [10.175, 5.834, 5.362], [1.715, 1.898, 11.347], [9.898, 5.206, 10.08], [2.39, 1.992, 6.912], [0.743, 8.086, 10.498], [2.907, 0.868, 10.854], [7.415, 8.677, 5.885], [9.116, 9.224, 11.745], [10.026, 2.714, 9.944], [3.125, 0.948, 9.244], [9.21, 0.554, 8.018], [8.287, 7.394, 8.26], [0.161, 2.408, 11.417], [6.299, 2.237, 5.627], [8.869, 8.301, 5.241], [2.328, 8.391, 10.704], [10.222, 1.77, 7.548], [7.985, 4.815, 12.109], [7.106, 0.523, 11.625], [6.452, 4.466, 11.739], [7.6, 8.695, 7.527], [8.944, 0.279, 9.608], [2.43, 9.941, 7.152], [9.522, 5.09, 11.667], [6.233, 0.162, 19.996], [9.742, 6.051, 14.859], [6.201, 2.718, 19.931], [6.24, 8.968, 23.748], [6.215, 4.171, 18.526], [2.736, 7.953, 19.827], [2.742, 8.971, 23.75], [9.687, 2.7, 19.748], [9.759, 7.955, 19.915], [9.77, 9.411, 18.462], [4.517, 2.956, 17.985], [4.487, 6.565, 21.746], [4.467, 5.425, 18.133], [4.449, 8.225, 18.006], [4.485, 2.568, 23.322], [9.738, 6.529, 23.707], [0.989, 9.29, 21.937], [2.739, 3.716, 23.759], [7.951, 5.411, 18.213], [6.236, 1.275, 23.693], [1.031, 0.729, 15.101], [2.739, 10.405, 22.216], [0.981, 1.32, 21.737], [6.241, 10.406, 22.22], [4.485, 1.315, 21.736], [0.976, 8.181, 18.093], [9.74, 10.409, 22.223], [9.74, 8.973, 23.754], [9.782, 5.401, 20.034], [4.49, 9.288, 21.931], [7.989, 1.319, 21.74], [4.49, 7.822, 23.326], [0.976, 1.606, 19.61], [7.948, 1.554, 19.597], [0.986, 2.567, 23.327], [2.748, 4.152, 18.484], [6.234, 3.716, 23.749], [0.997, 6.808, 19.637], [8.007, 6.847, 19.618], [9.703, 4.175, 18.34], [7.992, 7.822, 23.327], [6.209, 5.424, 20.112], [6.237, 5.156, 22.226], [2.737, 5.157, 22.232], [4.475, 6.855, 19.581], [7.821, 2.922, 17.988], [0.989, 7.824, 23.332], [9.737, 1.277, 23.697], [2.762, 2.705, 19.873], [0.96, 0.203, 18.238], [8.057, 0.217, 18.092], [9.739, 5.159, 22.233], [7.992, 6.568, 21.744], [2.733, 9.418, 18.313], [9.699, 0.179, 20.094], [4.479, 0.223, 18.045], [7.99, 4.042, 21.939], [7.993, 9.29, 21.934], [2.715, 5.405, 20.084], [2.739, 6.528, 23.703], [6.24, 7.919, 19.77], [2.735, 1.274, 23.688], [0.988, 4.043, 21.945], [6.242, 6.526, 23.697], [6.212, 9.361, 18.264], [1.026, 2.999, 18.023], [4.484, 4.039, 21.934], [7.987, 2.57, 23.326], [9.736, 3.718, 23.759], [4.488, 1.527, 19.597], [2.787, 0.162, 20.031], [0.985, 6.57, 21.749], [5.973, 1.932, 9.768], [8.291, 10.119, 15.649], [7.655, 5.462, 15.429], [9.028, 8.051, 14.028], [10.316, 2.39, 15.552], [0.629, 7.037, 16.24], [1.032, 10.175, 15.786], [8.902, 5.283, 15.467], [10.356, 9.59, 16.093], [8.071, 8.211, 18.046], [2.109, 9.594, 16.159], [6.155, 1.404, 16.739], [6.904, 7.495, 15.698], [9.427, 4.273, 16.146], [1.038, 5.457, 18.078]]}, "structure_after_r2SCAN": {"cell_angstrom": [10.5, 10.5, 29.0], "elements": "Si O O Si O O Si O O O O O O O O O O O Si Si O Si O O O O Si Si O O Si O O Si Si O Si O Si Si O O O O Si Si O O O O O O O Si Si O O O Si Si Si O O Si O O O Si O O O Si O O O O Hf O O O O Hf O O O O Hf O O O O O O Hf O Hf O O Hf O O O O Hf Hf Hf Hf Hf O Hf Hf Hf Hf O Hf Hf Hf O Hf O O O O Hf O Hf O O O O O O O O O O Hf O O Hf O Hf O O O Ag O Ag Ag Ag C C O O O Ag Ag O O", "tags": "001001101000110110010000100110111011001001111000011011011100100101110101111211211112112222121222212212221121211121221122111221112212122211222112111111111111111", "positions_angstrom": [[9.808, 4.388, 6.036], [6.827, 3.411, 7.83], [9.73, 6.676, 12.099], [0.954, 9.727, 6.484], [6.502, 7.398, 5.488], [4.89, 6.723, 9.91], [2.995, 4.506, 9.196], [2.878, 5.903, 8.392], [8.612, 7.601, 9.813], [0.759, 0.532, 5.498], [5.803, 4.938, 6.04], [9.678, 7.114, 7.492], [5.343, 5.579, 12.252], [4.345, 1.093, 11.594], [9.866, 4.404, 7.651], [3.038, 8.353, 9.236], [9.654, 1.267, 11.961], [4.779, 7.23, 7.325], [6.358, 0.833, 6.472], [8.667, 0.218, 11.198], [8.28, 4.0, 5.642], [10.03, 7.358, 5.929], [0.396, 3.266, 5.544], [7.738, 0.859, 7.371], [6.306, 4.468, 10.132], [0.888, 8.255, 5.803], [6.811, 3.658, 6.234], [9.703, 7.893, 10.992], [2.438, 9.87, 11.282], [4.859, 0.7, 7.188], [10.462, 4.05, 9.094], [3.098, 7.288, 11.677], [6.111, 2.933, 12.224], [3.263, 0.778, 7.622], [5.819, 3.376, 9.068], [3.285, 4.822, 10.774], [3.914, 7.117, 8.668], [10.159, 9.804, 7.506], [5.878, 1.578, 11.338], [6.037, 6.415, 6.683], [4.265, 3.652, 8.649], [10.493, 3.829, 12.21], [5.428, 8.838, 15.82], [1.567, 3.83, 8.993], [4.17, 6.118, 11.25], [0.844, 1.93, 6.349], [7.196, 6.24, 7.842], [6.655, 10.052, 5.491], [10.175, 5.834, 5.362], [1.715, 1.884, 11.318], [9.943, 5.215, 10.104], [2.39, 1.992, 6.912], [0.737, 8.064, 10.51], [2.906, 0.853, 10.848], [7.415, 8.677, 5.885], [9.105, 9.229, 11.708], [10.032, 2.718, 9.921], [3.132, 0.938, 9.237], [9.21, 0.554, 8.018], [8.287, 7.394, 8.26], [0.165, 2.404, 11.395], [6.299, 2.237, 5.627], [8.869, 8.301, 5.241], [2.319, 8.377, 10.708], [10.222, 1.77, 7.548], [7.993, 4.78, 12.018], [7.102, 0.517, 11.599], [6.447, 4.455, 11.746], [7.6, 8.695, 7.527], [8.934, 0.288, 9.594], [2.43, 9.941, 7.152], [9.546, 5.081, 11.702], [5.321, -0.56, 19.61], [9.304, 5.218, 14.448], [5.289, 1.988, 19.555], [5.324, 8.243, 23.374], [5.308, 3.437, 18.159], [1.819, 7.221, 19.469], [1.826, 8.246, 23.376], [8.783, 1.981, 19.379], [8.83, 7.236, 19.552], [8.853, 8.688, 18.102], [3.618, 2.211, 17.597], [3.571, 5.84, 21.372], [3.552, 4.688, 17.759], [3.532, 7.485, 17.641], [3.569, 1.843, 22.948], [8.822, 5.804, 23.333], [0.072, 8.565, 21.563], [1.822, 2.991, 23.385], [7.025, 4.705, 17.806], [5.32, 0.55, 23.319], [0.307, 0.005, 14.804], [1.823, 9.68, 21.842], [0.065, 0.595, 21.363], [5.324, 9.681, 21.846], [3.568, 0.59, 21.362], [0.041, 7.462, 17.75], [8.824, 9.685, 21.849], [8.824, 8.248, 23.38], [8.859, 4.681, 19.644], [3.574, 8.563, 21.557], [7.073, 0.594, 21.366], [3.574, 7.097, 22.952], [0.064, 0.876, 19.237], [7.046, 0.832, 19.218], [0.07, 1.843, 22.953], [1.832, 3.426, 18.111], [5.317, 2.991, 23.376], [0.07, 6.079, 19.271], [7.088, 6.121, 19.236], [8.774, 3.449, 17.975], [7.075, 7.097, 22.953], [5.297, 4.704, 19.73], [5.321, 4.431, 21.852], [1.821, 4.432, 21.858], [3.565, 6.118, 19.21], [6.934, 2.213, 17.626], [0.073, 7.099, 22.958], [8.821, 0.552, 23.323], [1.853, 1.982, 19.487], [0.07, -0.516, 17.85], [7.166, -0.503, 17.719], [8.823, 4.434, 21.859], [7.076, 5.843, 21.371], [1.821, 8.677, 17.992], [8.803, -0.535, 19.716], [3.536, -0.517, 17.692], [7.073, 3.317, 21.566], [7.077, 8.566, 21.56], [1.799, 4.677, 19.704], [1.823, 5.804, 23.329], [5.329, 7.197, 19.39], [1.818, 0.549, 23.314], [0.072, 3.318, 21.571], [5.326, 5.801, 23.323], [5.287, 8.641, 17.903], [0.106, 2.267, 17.64], [3.568, 3.314, 21.56], [7.071, 1.845, 22.953], [8.82, 2.994, 23.385], [3.575, 0.8, 19.231], [1.864, -0.558, 19.671], [0.069, 5.846, 21.375], [5.965, 1.926, 9.757], [7.338, 9.672, 15.277], [7.121, 4.935, 14.882], [8.665, 7.464, 14.165], [9.602, 1.666, 15.282], [0.246, 6.294, 15.819], [0.195, 9.43, 15.438], [8.332, 4.593, 15.022], [9.46, 8.966, 15.734], [7.163, 7.484, 17.654], [1.213, 8.725, 15.772], [5.052, 0.703, 16.236], [6.24, 6.895, 15.314], [8.636, 3.547, 15.763], [0.135, 4.737, 17.699]]}, "run_times": ["melt and quench of 2 cells with the learned potential PET-MAD, 64 runs (159 atoms): 2,135 to 7,452 s each on 4 vCPUs (AMD EPYC, Intel Xeon).", "r²SCAN relaxation, 126 runs (159 atoms): 114 to 886 s each on 16 vCPUs (AMD EPYC, Intel Xeon).", "HSE06 single point, 4 runs (159 atoms): 567 to 666 s each on 16 vCPUs (AMD EPYC, Intel Xeon)."]}